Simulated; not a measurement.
{"formula": "Nd2BiO2", "space_group": "I4/mmm", "property": "Bader charges", "method": {"name": "r²SCAN, with Bader's analysis of the density", "program": "our DFT code", "known_error": "In our tests on ten compounds of lanthanides with 4f in the core, our DFT code's charge on the lanthanide was 0.03 to 0.08 e higher than VASP's, and no other element's differed by more."}, "notes": ["A Bader charge is not an oxidation state: in a salt it's usually smaller, and in an alloy it also counts how the atoms share the space.", "Our own script averages the atoms' charges, and gives any maximum of the density on a bond between two like atoms of a non-metal or metalloid to those atoms.", "Electrons between the atoms, as in an electride, count as an atom's unless the density has a maximum there.", "The values leave out spin–orbit coupling.", "The remaining notes are on the crystal's structure and ground state.", "Nd is calculated as trivalent, with its 4f electrons held in the core, so their moment and levels are left out. Its PAW file is pslibrary's, regenerated with an added f projector that was set by agreement with VASP.", "The ground state's values with spin–orbit coupling are our DFT code's without it, plus the changes that VASP finds in r²SCAN, since our DFT code can't add it with our PAW files that hold 4f electrons in the core."], "values": {"mean_charges_e": {"Nd": 2.01, "Bi": -1.23, "O": -1.4}, "mean_basin_volumes_Å3": {"Nd": 19.0, "Bi": 46.8, "O": 13.7}}, "structure": {"cell": {"a": 4.01, "c": 13.971}, "sites": [["Nd", "4e", 0, 0, 0.3347], ["Bi", "2a", 0, 0, 0], ["O", "4d", 0, 0.5, 0.25]], "relaxed_in": "r²SCAN", "starting_structure": "a calculated one from the Materials Project"}, "ground_state": {"method": "r²SCAN", "program": "our DFT code", "energy_above_hull_meV_per_atom": 0, "magnetic_order_without_4f_moments": "none"}, "run_times": {"this_property": ["Our DFT code, r²SCAN single point with Bader charges (5 atoms, 800 k-points): 11 s on 4 vCPUs (AMD EPYC)."]}}